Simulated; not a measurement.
{"material": "amorphous Lu₀.₆Zr₀.₄O₁.₀₃N₀.₄₄ on GaN", "family": "amorphous insulators on GaN and silicon carbide", "design": {"channel": "GaN", "host": "Lu", "guest": "Zr", "share": 0.4, "nitrogen": 0.3}, "what": "one periodic stack of amorphous Lu₀.₆Zr₀.₄O₁.₀₃N₀.₄₄ and GaN(0001), with two interfaces", "formula": "Ga120Lu27Zr18H18N143O51", "method": "Quenched from the melt with the learned potential PET-MAD, and partly relaxed in r²SCAN with the channel's inner planes held. The barriers use this stack's line-up, HSE06 edges for the channel, and dielectric-dependent PBE0 edges for the vibrating glass. The channel is two mirrored halves, whose backs are capped with hydrogen and face each other across a gap.", "check_against_measurements": {"summary": "Barriers for holes were compared with 18 photoemission values from three groups, mostly of simple oxides on GaN. A change of insulator within one group's values was 0.63 eV off, against 1.03 eV for predicting no change, but among the metal oxides alone it was hardly better than predicting no change. Barriers for electrons failed the same check (1.6 eV off, no better than no change), and oxynitrides, the interface's own dipole and the other properties are unchecked.", "properties": {"barrier for holes": {"bar": "missed, with an error in a change of 0.63 eV, where 0.5 was allowed and predicting no change gives 1.03", "least_change_taken_as_resolved": "0.65 eV"}}, "failed": {"barrier for electrons": "an error in a change of 1.63 eV, against a bar of 0.50 and 1.60 for predicting no change"}}, "known_limit": "Against 12 measured cases on GaN and SiC, ten of this method's conduction edges were within about 0.8 eV, as often high as low. MgO's was about 3 eV too low, and that of an oxide of Al and Ti 1.5 eV too high. So a change in the barrier for electrons between insulators was no better than predicting none.", "caveats": ["By our own rule, a cell is partly crystallised if its cations' strongest Bragg peak is over half a perfect crystal's. Glassy ones have 0.15 to 0.4 of it, and some lie between.", "The hybrid's gaps of these glasses can miss those of real films by about 2 eV either way. Silica's is 9.9 eV against a measured 8.9 (Afanas'ev and Stesmans, 2000), and MgO's barriers on GaN are 2.3 eV for holes and 0.1 for electrons, against a measured 1.2 and 2.8 (Supardan and colleagues, 2019)."], "quench_ps": 13.8, "partly_crystallised": false, "strongest_bragg_peak_of_the_cations": 0.332, "barriers_ev": {"electrons": 1.143, "holes": -0.414}, "r2scan_gap_at_one_k_point_ev": 1.784, "largest_force_left_ev_angstrom": 0.087, "structure_from_learned_potential": {"lattice_angstrom": [[9.567, 5.524, 0.0], [-9.567, 5.524, 0.0], [0.0, 0.0, 47.529]], "sites_fractional": [["Ga", 0.9991, 0.5026, 0.5921], ["Ga", 0.1663, 0.8371, 0.5911], ["Ga", 0.0013, 0.0029, 0.5927], ["Ga", 0.1713, 0.335, 0.5822], ["Ga", 0.334, 0.668, 0.5904], ["Ga", 0.3363, 0.1669, 0.5886], ["Ga", 0.5026, 0.5007, 0.5917], ["Ga", 0.667, 0.8344, 0.5908], ["Ga", 0.4998, 0.0005, 0.5886], ["Ga", 0.668, 0.3351, 0.5897], ["Ga", 0.8346, 0.6708, 0.5911], ["Ga", 0.8298, 0.1647, 0.5905], ["N", 0.1654, 0.6662, 0.5775], ["N", 0.3334, 0.9997, 0.5759], ["N", 0.1682, 0.1664, 0.5759], ["N", 0.337, 0.5029, 0.5762], ["N", 0.501, 0.8331, 0.5764], ["N", 0.5019, 0.3351, 0.5762], ["N", 0.6673, 0.6681, 0.5775], ["N", 0.8339, 0.0018, 0.5773], ["N", 0.6682, 0.1686, 0.5765], ["N", 0.8346, 0.503, 0.5774], ["N", 1.0, 0.8376, 0.577], ["N", 0.0003, 0.3343, 0.5785], ["Ga", 0.1664, 0.6669, 0.5363], ["Ga", 0.333, 0.9992, 0.5352], ["Ga", 0.1664, 0.164, 0.5345], ["Ga", 0.3364, 0.5028, 0.5347], ["Ga", 0.5007, 0.8333, 0.5356], ["Ga", 0.5006, 0.334, 0.5355], ["Ga", 0.6672, 0.6671, 0.5362], ["Ga", 0.8335, 0.9996, 0.5362], ["Ga", 0.6667, 0.167, 0.5354], ["Ga", 0.8334, 0.501, 0.536], ["Ga", 0.9999, 0.8337, 0.5361], ["Ga", 0.998, 0.3336, 0.5351], ["N", 0.0, 0.5, 0.5222], ["N", 0.1667, 0.8333, 0.5222], ["N", 0.0, 0.0, 0.5222], ["N", 0.1667, 0.3333, 0.5222], ["N", 0.3333, 0.6667, 0.5222], ["N", 0.3333, 0.1667, 0.5222], ["N", 0.5, 0.5, 0.5222], ["N", 0.6667, 0.8333, 0.5222], ["N", 0.5, 0.0, 0.5222], ["N", 0.6667, 0.3333, 0.5222], ["N", 0.8333, 0.6667, 0.5222], ["N", 0.8333, 0.1667, 0.5222], ["Ga", 0.0, 0.5, 0.481], ["Ga", 0.1667, 0.8333, 0.481], ["Ga", 0.0, 0.0, 0.481], ["Ga", 0.1667, 0.3333, 0.481], ["Ga", 0.3333, 0.6667, 0.481], ["Ga", 0.3333, 0.1667, 0.481], ["Ga", 0.5, 0.5, 0.481], ["Ga", 0.6667, 0.8333, 0.481], ["Ga", 0.5, 0.0, 0.481], ["Ga", 0.6667, 0.3333, 0.481], ["Ga", 0.8333, 0.6667, 0.481], ["Ga", 0.8333, 0.1667, 0.481], ["N", 0.1667, 0.6667, 0.4676], ["N", 0.3333, 1.0, 0.4676], ["N", 0.1667, 0.1667, 0.4676], ["N", 0.3333, 0.5, 0.4676], ["N", 0.5, 0.8333, 0.4676], ["N", 0.5, 0.3333, 0.4676], ["N", 0.6667, 0.6667, 0.4676], ["N", 0.8333, 1.0, 0.4676], ["N", 0.6667, 0.1667, 0.4676], ["N", 0.8333, 0.5, 0.4676], ["N", 0.0, 0.8333, 0.4676], ["N", 1.0, 0.3333, 0.4676], ["Ga", 0.1667, 0.6667, 0.4264], ["Ga", 0.3333, 1.0, 0.4264], ["Ga", 0.1667, 0.1667, 0.4264], ["Ga", 0.3333, 0.5, 0.4264], ["Ga", 0.5, 0.8333, 0.4264], ["Ga", 0.5, 0.3333, 0.4264], ["Ga", 0.6667, 0.6667, 0.4264], ["Ga", 0.8333, 1.0, 0.4264], ["Ga", 0.6667, 0.1667, 0.4264], ["Ga", 0.8333, 0.5, 0.4264], ["Ga", 0.0, 0.8333, 0.4264], ["Ga", 1.0, 0.3333, 0.4264], ["N", 0.0, 0.5, 0.4129], ["N", 0.1667, 0.8333, 0.4129], ["N", 0.0, 0.0, 0.4129], ["N", 0.1667, 0.3333, 0.4129], ["N", 0.3333, 0.6667, 0.4129], ["N", 0.3333, 0.1667, 0.4129], ["N", 0.5, 0.5, 0.4129], ["N", 0.6667, 0.8333, 0.4129], ["N", 0.5, 0.0, 0.4129], ["N", 0.6667, 0.3333, 0.4129], ["N", 0.8333, 0.6667, 0.4129], ["N", 0.8333, 0.1667, 0.4129], ["Ga", 0.0, 0.5, 0.3718], ["Ga", 0.1667, 0.8333, 0.3718], ["Ga", 0.0, 0.0, 0.3718], ["Ga", 0.1667, 0.3333, 0.3718], ["Ga", 0.3333, 0.6667, 0.3718], ["Ga", 0.3333, 0.1667, 0.3718], ["Ga", 0.5, 0.5, 0.3718], ["Ga", 0.6667, 0.8333, 0.3718], ["Ga", 0.5, 0.0, 0.3718], ["Ga", 0.6667, 0.3333, 0.3718], ["Ga", 0.8333, 0.6667, 0.3718], ["Ga", 0.8333, 0.1667, 0.3718], ["N", 0.1667, 0.6667, 0.3583], ["N", 0.3333, 1.0, 0.3583], ["N", 0.1667, 0.1667, 0.3583], ["N", 0.3333, 0.5, 0.3583], ["N", 0.5, 0.8333, 0.3583], ["N", 0.5, 0.3333, 0.3583], ["N", 0.6667, 0.6667, 0.3583], ["N", 0.8333, 1.0, 0.3583], ["N", 0.6667, 0.1667, 0.3583], ["N", 0.8333, 0.5, 0.3583], ["N", 0.0, 0.8333, 0.3583], ["N", 1.0, 0.3333, 0.3583], ["H", 0.3333, 1.0, 0.3368], ["H", 0.1667, 0.1667, 0.3368], ["H", 0.3333, 0.5, 0.3368], ["H", 0.5, 0.8333, 0.3368], ["H", 0.6667, 0.6667, 0.3368], ["H", 0.6667, 0.1667, 0.3368], ["H", 0.8333, 0.5, 0.3368], ["H", 0.0, 0.8333, 0.3368], ["H", 1.0, 0.3333, 0.3368], ["Ga", 0.9988, 0.4999, 0.0001], ["Ga", 0.1655, 0.8331, 0.9973], ["Ga", 0.0032, 0.0042, 0.9999], ["Ga", 0.1703, 0.3352, 0.9987], ["Ga", 0.3329, 0.6671, 0.0075], ["Ga", 0.333, 0.1688, 0.999], ["Ga", 0.5053, 0.5038, 0.9977], ["Ga", 0.6704, 0.836, 0.9991], ["Ga", 0.4959, 0.9986, 0.001], ["Ga", 0.668, 0.3349, 0.0079], ["Ga", 0.8369, 0.6756, 0.0014], ["Ga", 0.8359, 0.1684, 0.9979], ["N", 0.1648, 0.666, 0.0138], ["N", 0.3315, 0.0004, 0.0135], ["N", 0.1706, 0.1718, 0.0142], ["N", 0.3388, 0.5021, 0.0134], ["N", 0.5021, 0.8345, 0.0138], ["N", 0.501, 0.3369, 0.0133], ["N", 0.6663, 0.6689, 0.0133], ["N", 0.8333, 0.0029, 0.0131], ["N", 0.6673, 0.166, 0.0132], ["N", 0.8345, 0.5044, 0.014], ["N", 0.005, 0.8384, 0.014], ["N", 0.0004, 0.3338, 0.0127], ["Ga", 0.1649, 0.6673, 0.0554], ["Ga", 0.3321, 0.9999, 0.0543], ["Ga", 0.1669, 0.167, 0.0546], ["Ga", 0.3337, 0.498, 0.0552], ["Ga", 0.5023, 0.8348, 0.0555], ["Ga", 0.4976, 0.3335, 0.0552], ["Ga", 0.6662, 0.6669, 0.0544], ["Ga", 0.834, 0.0006, 0.0542], ["Ga", 0.6675, 0.1648, 0.0553], ["Ga", 0.8353, 0.5025, 0.0558], ["Ga", 0.0017, 0.8352, 0.0546], ["Ga", 0.0002, 0.3327, 0.054], ["N", 0.0, 0.5, 0.0681], ["N", 0.1667, 0.8333, 0.0681], ["N", 0.0, 0.0, 0.0681], ["N", 0.1667, 0.3333, 0.0681], ["N", 0.3333, 0.6667, 0.0681], ["N", 0.3333, 0.1667, 0.0681], ["N", 0.5, 0.5, 0.0681], ["N", 0.6667, 0.8333, 0.0681], ["N", 0.5, 0.0, 0.0681], ["N", 0.6667, 0.3333, 0.0681], ["N", 0.8333, 0.6667, 0.0681], ["N", 0.8333, 0.1667, 0.0681], ["Ga", 0.0, 0.5, 0.1093], ["Ga", 0.1667, 0.8333, 0.1093], ["Ga", 0.0, 0.0, 0.1093], ["Ga", 0.1667, 0.3333, 0.1093], ["Ga", 0.3333, 0.6667, 0.1093], ["Ga", 0.3333, 0.1667, 0.1093], ["Ga", 0.5, 0.5, 0.1093], ["Ga", 0.6667, 0.8333, 0.1093], ["Ga", 0.5, 0.0, 0.1093], ["Ga", 0.6667, 0.3333, 0.1093], ["Ga", 0.8333, 0.6667, 0.1093], ["Ga", 0.8333, 0.1667, 0.1093], ["N", 0.1667, 0.6667, 0.1228], ["N", 0.3333, 1.0, 0.1228], ["N", 0.1667, 0.1667, 0.1228], ["N", 0.3333, 0.5, 0.1228], ["N", 0.5, 0.8333, 0.1228], ["N", 0.5, 0.3333, 0.1228], ["N", 0.6667, 0.6667, 0.1228], ["N", 0.8333, 1.0, 0.1228], ["N", 0.6667, 0.1667, 0.1228], ["N", 0.8333, 0.5, 0.1228], ["N", 0.0, 0.8333, 0.1228], ["N", 1.0, 0.3333, 0.1228], ["Ga", 0.1667, 0.6667, 0.1639], ["Ga", 0.3333, 1.0, 0.1639], ["Ga", 0.1667, 0.1667, 0.1639], ["Ga", 0.3333, 0.5, 0.1639], ["Ga", 0.5, 0.8333, 0.1639], ["Ga", 0.5, 0.3333, 0.1639], ["Ga", 0.6667, 0.6667, 0.1639], ["Ga", 0.8333, 1.0, 0.1639], ["Ga", 0.6667, 0.1667, 0.1639], ["Ga", 0.8333, 0.5, 0.1639], ["Ga", 0.0, 0.8333, 0.1639], ["Ga", 1.0, 0.3333, 0.1639], ["N", 0.0, 0.5, 0.1774], ["N", 0.1667, 0.8333, 0.1774], ["N", 0.0, 0.0, 0.1774], ["N", 0.1667, 0.3333, 0.1774], ["N", 0.3333, 0.6667, 0.1774], ["N", 0.3333, 0.1667, 0.1774], ["N", 0.5, 0.5, 0.1774], ["N", 0.6667, 0.8333, 0.1774], ["N", 0.5, 0.0, 0.1774], ["N", 0.6667, 0.3333, 0.1774], ["N", 0.8333, 0.6667, 0.1774], ["N", 0.8333, 0.1667, 0.1774], ["Ga", 0.0, 0.5, 0.2186], ["Ga", 0.1667, 0.8333, 0.2186], ["Ga", 0.0, 0.0, 0.2186], ["Ga", 0.1667, 0.3333, 0.2186], ["Ga", 0.3333, 0.6667, 0.2186], ["Ga", 0.3333, 0.1667, 0.2186], ["Ga", 0.5, 0.5, 0.2186], ["Ga", 0.6667, 0.8333, 0.2186], ["Ga", 0.5, 0.0, 0.2186], ["Ga", 0.6667, 0.3333, 0.2186], ["Ga", 0.8333, 0.6667, 0.2186], ["Ga", 0.8333, 0.1667, 0.2186], ["N", 0.1667, 0.6667, 0.232], ["N", 0.3333, 1.0, 0.232], ["N", 0.1667, 0.1667, 0.232], ["N", 0.3333, 0.5, 0.232], ["N", 0.5, 0.8333, 0.232], ["N", 0.5, 0.3333, 0.232], ["N", 0.6667, 0.6667, 0.232], ["N", 0.8333, 1.0, 0.232], ["N", 0.6667, 0.1667, 0.232], ["N", 0.8333, 0.5, 0.232], ["N", 0.0, 0.8333, 0.232], ["N", 1.0, 0.3333, 0.232], ["H", 0.3333, 1.0, 0.2535], ["H", 0.1667, 0.1667, 0.2535], ["H", 0.3333, 0.5, 0.2535], ["H", 0.5, 0.8333, 0.2535], ["H", 0.6667, 0.6667, 0.2535], ["H", 0.6667, 0.1667, 0.2535], ["H", 0.8333, 0.5, 0.2535], ["H", 0.0, 0.8333, 0.2535], ["H", 1.0, 0.3333, 0.2535], ["N", 0.3039, 0.4853, 0.687], ["O", 0.5611, 0.2029, 0.7506], ["O", 0.0185, 0.0395, 0.9626], ["O", 0.6115, 0.6867, 0.7442], ["O", 0.3037, 0.9949, 0.7373], ["O", 0.8497, 0.9831, 0.7368], ["O", 0.0176, 0.8341, 0.6802], ["O", 0.4135, 0.7074, 0.8596], ["O", 0.3625, 0.4185, 0.8437], ["Zr", 0.7767, 0.5132, 0.8795], ["Lu", 0.9874, 0.0441, 0.8207], ["O", 0.8314, 0.1754, 0.631], ["Zr", 0.94, 0.156, 0.7089], ["O", 0.7181, 0.5064, 0.7508], ["N", 0.8417, 0.846, 0.9018], ["Lu", 0.619, 0.7585, 0.8708], ["O", 0.0142, 0.2539, 0.8059], ["Lu", 0.0668, 0.8908, 0.8809], ["Lu", 0.4706, 0.6288, 0.6578], ["O", 0.9766, 0.493, 0.6313], ["N", 0.1675, 0.8417, 0.6304], ["O", 0.9605, 0.3132, 0.6818], ["Lu", 0.6501, 0.8266, 0.7784], ["Zr", 0.1485, 0.2967, 0.7728], ["Lu", 0.3699, 0.8452, 0.7659], ["O", 0.6626, 0.0118, 0.8919], ["N", 0.0976, 0.3136, 0.7324], ["N", 0.016, 0.0378, 0.6315], ["O", 0.0741, 0.1124, 0.8616], ["Lu", 0.5139, 0.3337, 0.9261], ["O", 0.7907, 0.9289, 0.8439], ["Lu", 0.0363, 0.2292, 0.6477], ["N", 0.6034, 0.316, 0.8657], ["Zr", 0.0103, 0.6754, 0.6514], ["Lu", 0.6377, 0.8375, 0.7126], ["O", 0.5636, 0.9102, 0.7463], ["O", 0.3606, 0.3131, 0.7439], ["N", 0.8647, 0.861, 0.7898], ["Lu", 0.9855, 0.4427, 0.8172], ["N", 0.1908, 0.6846, 0.7369], ["O", 0.0042, 0.6626, 0.8898], ["N", 0.497, 0.489, 0.6307], ["Lu", 0.7997, 0.35, 0.6634], ["O", 0.5182, 0.5093, 0.9587], ["O", 0.4883, 0.9827, 0.9623], ["Zr", 0.3605, 0.1432, 0.7724], ["N", 0.1918, 0.5164, 0.9111], ["O", 0.6705, 0.8422, 0.96], ["N", 0.0866, 0.1484, 0.6862], ["Lu", 0.656, 0.0059, 0.9384], ["O", 0.3453, 0.6678, 0.6287], ["Lu", 0.8736, 0.0388, 0.8842], ["O", 0.6527, 0.144, 0.6821], ["O", 0.995, 0.7754, 0.7395], ["Zr", 0.2093, 0.8532, 0.8246], ["O", 0.8217, 0.1762, 0.9588], ["Zr", 0.3546, 0.5107, 0.9311], ["Zr", 0.661, 0.0095, 0.6536], ["Lu", 0.4886, 0.1474, 0.7068], ["O", 0.6615, 0.3274, 0.6288], ["N", 0.345, 0.9872, 0.7968], ["O", 0.9072, 0.4044, 0.7728], ["O", 0.3422, 0.1693, 0.6273], ["Zr", 0.5012, 0.3323, 0.6489], ["O", 0.9731, 0.4949, 0.9617], ["Lu", 0.0186, 0.3573, 0.9382], ["O", 0.025, 0.2073, 0.9097], ["O", 0.0236, 0.854, 0.8345], ["N", 0.1894, 0.3588, 0.9597], ["N", 0.1506, 0.6594, 0.805], ["Lu", 0.5077, 0.4974, 0.7674], ["O", 0.1867, 0.0188, 0.914], ["Lu", 0.1347, 0.5126, 0.7043], ["O", 0.4614, 0.779, 0.7972], ["Zr", 0.9824, 0.9369, 0.7568], ["O", 0.1328, 0.4783, 0.8506], ["O", 0.3135, 0.4745, 0.7834], ["O", 0.7954, 0.9898, 0.6814], ["Zr", 0.6996, 0.3604, 0.776], ["O", 0.6778, 0.6945, 0.6847], ["Lu", 0.9795, 0.6568, 0.9383], ["O", 0.173, 0.6914, 0.6789], ["Lu", 0.5128, 0.0802, 0.8749], ["O", 0.9046, 0.5433, 0.6879], ["Lu", 0.188, 0.033, 0.6575], ["N", 0.3379, 0.3471, 0.9096], ["O", 0.8505, 0.6863, 0.6306], ["Lu", 0.7492, 0.574, 0.7073], ["N", 0.3441, 0.1747, 0.9593], ["Zr", 0.8108, 0.6953, 0.8203], ["O", 0.5106, 0.9949, 0.6274], ["O", 0.6285, 0.3789, 0.6862], ["Lu", 0.3381, 0.8327, 0.6514], ["Lu", 0.2145, 0.6592, 0.8785], ["O", 0.5115, 0.8365, 0.6769], ["O", 0.6053, 0.6251, 0.8049], ["Lu", 0.1961, 0.3385, 0.8751], ["Zr", 0.1687, 0.8257, 0.7114], ["O", 0.3632, 0.2217, 0.683], ["Zr", 0.1635, 0.1691, 0.9372], ["N", 0.5104, 0.3245, 0.7956], ["N", 0.2846, 0.8977, 0.8654], ["Zr", 0.3224, 0.9975, 0.9416], ["N", 0.1424, 0.1053, 0.7787], ["O", 0.5368, 0.6771, 0.9123], ["N", 0.6915, 0.61, 0.8573], ["O", 0.4978, 0.1274, 0.9156], ["N", 0.7269, 0.5233, 0.9187], ["Lu", 0.3386, 0.5964, 0.8211], ["Lu", 0.0205, 0.624, 0.7661], ["Zr", 0.2674, 0.3103, 0.7062], ["O", 0.3229, 0.9676, 0.6834], ["O", 0.6765, 0.8466, 0.6303], ["O", 0.8491, 0.7039, 0.9634], ["Zr", 0.7161, 0.7101, 0.9331], ["Lu", 0.8468, 0.8516, 0.6555], ["N", 0.168, 0.8156, 0.9584], ["Zr", 0.5373, 0.4137, 0.836], ["N", 0.8204, 0.5167, 0.814]]}, "structure_after_r2scan": {"lattice_angstrom": [[9.567, 5.524, 0.0], [-9.567, 5.524, 0.0], [0.0, 0.0, 47.529]], "sites_fractional": [["Ga", 0.9979, 0.5004, 0.5923], ["Ga", 0.1651, 0.8344, 0.5916], ["Ga", 0.0003, 0.0016, 0.5929], ["Ga", 0.1713, 0.3341, 0.5815], ["Ga", 0.3329, 0.6659, 0.5908], ["Ga", 0.3359, 0.1647, 0.5887], ["Ga", 0.5012, 0.4982, 0.5917], ["Ga", 0.6656, 0.8326, 0.5911], ["Ga", 0.4985, 0.9982, 0.5891], ["Ga", 0.6675, 0.3334, 0.5901], ["Ga", 0.834, 0.6691, 0.5908], ["Ga", 0.8285, 0.1625, 0.5913], ["N", 0.1644, 0.6637, 0.5775], ["N", 0.3328, 0.9973, 0.576], ["N", 0.1684, 0.1653, 0.5759], ["N", 0.3367, 0.5023, 0.576], ["N", 0.4998, 0.8314, 0.5765], ["N", 0.5018, 0.3331, 0.5761], ["N", 0.6664, 0.6666, 0.5774], ["N", 0.8326, 0.0004, 0.5773], ["N", 0.6674, 0.1667, 0.5768], ["N", 0.8338, 0.5009, 0.5773], ["N", 0.9996, 0.8362, 0.5769], ["N", 0.9993, 0.332, 0.5785], ["Ga", 0.1663, 0.6668, 0.5365], ["Ga", 0.3329, 0.9987, 0.5355], ["Ga", 0.1664, 0.1635, 0.5347], ["Ga", 0.3367, 0.5032, 0.5348], ["Ga", 0.5006, 0.8332, 0.5359], ["Ga", 0.5007, 0.3338, 0.5357], ["Ga", 0.6672, 0.6671, 0.5364], ["Ga", 0.8332, 0.9995, 0.5364], ["Ga", 0.6664, 0.1667, 0.5358], ["Ga", 0.8332, 0.5008, 0.5362], ["Ga", 0.0, 0.8337, 0.5363], ["Ga", 0.9974, 0.3334, 0.5354], ["N", 0.0, 0.5, 0.5222], ["N", 0.1667, 0.8333, 0.5222], ["N", 0.0, 0.0, 0.5222], ["N", 0.1667, 0.3333, 0.5222], ["N", 0.3333, 0.6667, 0.5222], ["N", 0.3333, 0.1667, 0.5222], ["N", 0.5, 0.5, 0.5222], ["N", 0.6667, 0.8333, 0.5222], ["N", 0.5, 0.0, 0.5222], ["N", 0.6667, 0.3333, 0.5222], ["N", 0.8333, 0.6667, 0.5222], ["N", 0.8333, 0.1667, 0.5222], ["Ga", 0.0, 0.5, 0.481], ["Ga", 0.1667, 0.8333, 0.481], ["Ga", 0.0, 0.0, 0.481], ["Ga", 0.1667, 0.3333, 0.481], ["Ga", 0.3333, 0.6667, 0.481], ["Ga", 0.3333, 0.1667, 0.481], ["Ga", 0.5, 0.5, 0.481], ["Ga", 0.6667, 0.8333, 0.481], ["Ga", 0.5, 0.0, 0.481], ["Ga", 0.6667, 0.3333, 0.481], ["Ga", 0.8333, 0.6667, 0.481], ["Ga", 0.8333, 0.1667, 0.481], ["N", 0.1667, 0.6667, 0.4676], ["N", 0.3333, 1.0, 0.4676], ["N", 0.1667, 0.1667, 0.4676], ["N", 0.3333, 0.5, 0.4676], ["N", 0.5, 0.8333, 0.4676], ["N", 0.5, 0.3333, 0.4676], ["N", 0.6667, 0.6667, 0.4676], ["N", 0.8333, 1.0, 0.4676], ["N", 0.6667, 0.1667, 0.4676], ["N", 0.8333, 0.5, 0.4676], ["N", 0.0, 0.8333, 0.4676], ["N", 1.0, 0.3333, 0.4676], ["Ga", 0.1667, 0.6667, 0.4264], ["Ga", 0.3333, 1.0, 0.4264], ["Ga", 0.1667, 0.1667, 0.4264], ["Ga", 0.3333, 0.5, 0.4264], ["Ga", 0.5, 0.8333, 0.4264], ["Ga", 0.5, 0.3333, 0.4264], ["Ga", 0.6667, 0.6667, 0.4264], ["Ga", 0.8333, 1.0, 0.4264], ["Ga", 0.6667, 0.1667, 0.4264], ["Ga", 0.8333, 0.5, 0.4264], ["Ga", 0.0, 0.8333, 0.4264], ["Ga", 1.0, 0.3333, 0.4264], ["N", 0.0, 0.5, 0.4129], ["N", 0.1667, 0.8333, 0.4129], ["N", 0.0, 0.0, 0.4129], ["N", 0.1667, 0.3333, 0.4129], ["N", 0.3333, 0.6667, 0.4129], ["N", 0.3333, 0.1667, 0.4129], ["N", 0.5, 0.5, 0.4129], ["N", 0.6667, 0.8333, 0.4129], ["N", 0.5, 0.0, 0.4129], ["N", 0.6667, 0.3333, 0.4129], ["N", 0.8333, 0.6667, 0.4129], ["N", 0.8333, 0.1667, 0.4129], ["Ga", 0.0, 0.5, 0.3718], ["Ga", 0.1667, 0.8333, 0.3718], ["Ga", 0.0, 0.0, 0.3718], ["Ga", 0.1667, 0.3333, 0.3718], ["Ga", 0.3333, 0.6667, 0.3718], ["Ga", 0.3333, 0.1667, 0.3718], ["Ga", 0.5, 0.5, 0.3718], ["Ga", 0.6667, 0.8333, 0.3718], ["Ga", 0.5, 0.0, 0.3718], ["Ga", 0.6667, 0.3333, 0.3718], ["Ga", 0.8333, 0.6667, 0.3718], ["Ga", 0.8333, 0.1667, 0.3718], ["N", 0.1667, 0.6667, 0.3583], ["N", 0.3333, 1.0, 0.3583], ["N", 0.1667, 0.1667, 0.3583], ["N", 0.3333, 0.5, 0.3583], ["N", 0.5, 0.8333, 0.3583], ["N", 0.5, 0.3333, 0.3583], ["N", 0.6667, 0.6667, 0.3583], ["N", 0.8333, 1.0, 0.3583], ["N", 0.6667, 0.1667, 0.3583], ["N", 0.8333, 0.5, 0.3583], ["N", 0.0, 0.8333, 0.3583], ["N", 1.0, 0.3333, 0.3583], ["H", 0.3333, 1.0, 0.3368], ["H", 0.1667, 0.1667, 0.3368], ["H", 0.3333, 0.5, 0.3368], ["H", 0.5, 0.8333, 0.3368], ["H", 0.6667, 0.6667, 0.3368], ["H", 0.6667, 0.1667, 0.3368], ["H", 0.8333, 0.5, 0.3368], ["H", 0.0, 0.8333, 0.3368], ["H", 1.0, 0.3333, 0.3368], ["Ga", 0.9971, 0.4968, 0.9999], ["Ga", 0.1627, 0.8302, 0.9977], ["Ga", 0.002, 0.0022, 0.9997], ["Ga", 0.1691, 0.3321, 0.9982], ["Ga", 0.332, 0.6661, 0.0068], ["Ga", 0.333, 0.1671, 0.9977], ["Ga", 0.5029, 0.506, 0.9984], ["Ga", 0.6695, 0.8346, 0.9982], ["Ga", 0.4943, 0.9959, 0.0014], ["Ga", 0.6665, 0.3344, 0.0065], ["Ga", 0.8344, 0.6727, 0.0012], ["Ga", 0.8328, 0.1657, 0.9973], ["N", 0.1632, 0.6633, 0.0139], ["N", 0.3301, 0.9988, 0.0135], ["N", 0.1704, 0.1691, 0.0138], ["N", 0.3346, 0.4999, 0.0138], ["N", 0.5018, 0.8324, 0.0139], ["N", 0.4998, 0.3368, 0.0128], ["N", 0.6667, 0.6697, 0.0138], ["N", 0.8324, 0.0017, 0.0128], ["N", 0.6655, 0.1655, 0.013], ["N", 0.8333, 0.5025, 0.014], ["N", 0.0021, 0.8359, 0.014], ["N", 0.9985, 0.3307, 0.0125], ["Ga", 0.1648, 0.6669, 0.0551], ["Ga", 0.3317, 0.9999, 0.054], ["Ga", 0.167, 0.1668, 0.0541], ["Ga", 0.333, 0.4978, 0.0549], ["Ga", 0.5022, 0.8342, 0.0552], ["Ga", 0.4975, 0.3333, 0.0546], ["Ga", 0.6665, 0.6675, 0.0543], ["Ga", 0.8337, 0.0004, 0.0537], ["Ga", 0.6674, 0.1652, 0.0549], ["Ga", 0.8348, 0.5021, 0.0553], ["Ga", 0.0012, 0.8349, 0.0544], ["Ga", 0.0, 0.3322, 0.0536], ["N", 0.0, 0.5, 0.0681], ["N", 0.1667, 0.8333, 0.0681], ["N", 0.0, 0.0, 0.0681], ["N", 0.1667, 0.3333, 0.0681], ["N", 0.3333, 0.6667, 0.0681], ["N", 0.3333, 0.1667, 0.0681], ["N", 0.5, 0.5, 0.0681], ["N", 0.6667, 0.8333, 0.0681], ["N", 0.5, 0.0, 0.0681], ["N", 0.6667, 0.3333, 0.0681], ["N", 0.8333, 0.6667, 0.0681], ["N", 0.8333, 0.1667, 0.0681], ["Ga", 0.0, 0.5, 0.1093], ["Ga", 0.1667, 0.8333, 0.1093], ["Ga", 0.0, 0.0, 0.1093], ["Ga", 0.1667, 0.3333, 0.1093], ["Ga", 0.3333, 0.6667, 0.1093], ["Ga", 0.3333, 0.1667, 0.1093], ["Ga", 0.5, 0.5, 0.1093], ["Ga", 0.6667, 0.8333, 0.1093], ["Ga", 0.5, 0.0, 0.1093], ["Ga", 0.6667, 0.3333, 0.1093], ["Ga", 0.8333, 0.6667, 0.1093], ["Ga", 0.8333, 0.1667, 0.1093], ["N", 0.1667, 0.6667, 0.1228], ["N", 0.3333, 1.0, 0.1228], ["N", 0.1667, 0.1667, 0.1228], ["N", 0.3333, 0.5, 0.1228], ["N", 0.5, 0.8333, 0.1228], ["N", 0.5, 0.3333, 0.1228], ["N", 0.6667, 0.6667, 0.1228], ["N", 0.8333, 1.0, 0.1228], ["N", 0.6667, 0.1667, 0.1228], ["N", 0.8333, 0.5, 0.1228], ["N", 0.0, 0.8333, 0.1228], ["N", 1.0, 0.3333, 0.1228], ["Ga", 0.1667, 0.6667, 0.1639], ["Ga", 0.3333, 1.0, 0.1639], ["Ga", 0.1667, 0.1667, 0.1639], ["Ga", 0.3333, 0.5, 0.1639], ["Ga", 0.5, 0.8333, 0.1639], ["Ga", 0.5, 0.3333, 0.1639], ["Ga", 0.6667, 0.6667, 0.1639], ["Ga", 0.8333, 1.0, 0.1639], ["Ga", 0.6667, 0.1667, 0.1639], ["Ga", 0.8333, 0.5, 0.1639], ["Ga", 0.0, 0.8333, 0.1639], ["Ga", 1.0, 0.3333, 0.1639], ["N", 0.0, 0.5, 0.1774], ["N", 0.1667, 0.8333, 0.1774], ["N", 0.0, 0.0, 0.1774], ["N", 0.1667, 0.3333, 0.1774], ["N", 0.3333, 0.6667, 0.1774], ["N", 0.3333, 0.1667, 0.1774], ["N", 0.5, 0.5, 0.1774], ["N", 0.6667, 0.8333, 0.1774], ["N", 0.5, 0.0, 0.1774], ["N", 0.6667, 0.3333, 0.1774], ["N", 0.8333, 0.6667, 0.1774], ["N", 0.8333, 0.1667, 0.1774], ["Ga", 0.0, 0.5, 0.2186], ["Ga", 0.1667, 0.8333, 0.2186], ["Ga", 0.0, 0.0, 0.2186], ["Ga", 0.1667, 0.3333, 0.2186], ["Ga", 0.3333, 0.6667, 0.2186], ["Ga", 0.3333, 0.1667, 0.2186], ["Ga", 0.5, 0.5, 0.2186], ["Ga", 0.6667, 0.8333, 0.2186], ["Ga", 0.5, 0.0, 0.2186], ["Ga", 0.6667, 0.3333, 0.2186], ["Ga", 0.8333, 0.6667, 0.2186], ["Ga", 0.8333, 0.1667, 0.2186], ["N", 0.1667, 0.6667, 0.232], ["N", 0.3333, 1.0, 0.232], ["N", 0.1667, 0.1667, 0.232], ["N", 0.3333, 0.5, 0.232], ["N", 0.5, 0.8333, 0.232], ["N", 0.5, 0.3333, 0.232], ["N", 0.6667, 0.6667, 0.232], ["N", 0.8333, 1.0, 0.232], ["N", 0.6667, 0.1667, 0.232], ["N", 0.8333, 0.5, 0.232], ["N", 0.0, 0.8333, 0.232], ["N", 1.0, 0.3333, 0.232], ["H", 0.3333, 1.0, 0.2535], ["H", 0.1667, 0.1667, 0.2535], ["H", 0.3333, 0.5, 0.2535], ["H", 0.5, 0.8333, 0.2535], ["H", 0.6667, 0.6667, 0.2535], ["H", 0.6667, 0.1667, 0.2535], ["H", 0.8333, 0.5, 0.2535], ["H", 0.0, 0.8333, 0.2535], ["H", 1.0, 0.3333, 0.2535], ["N", 0.3057, 0.477, 0.6875], ["O", 0.5554, 0.1691, 0.7522], ["O", 0.0172, 0.0266, 0.9623], ["O", 0.6152, 0.6594, 0.7419], ["O", 0.2864, 0.9736, 0.738], ["O", 0.8464, 0.9684, 0.7365], ["O", 0.0135, 0.8274, 0.6797], ["O", 0.3984, 0.6839, 0.8579], ["O", 0.3515, 0.3942, 0.842], ["Zr", 0.7696, 0.5083, 0.8804], ["Lu", 0.9758, 0.0194, 0.8211], ["O", 0.8263, 0.1702, 0.6314], ["Zr", 0.9393, 0.1466, 0.71], ["O", 0.7221, 0.4797, 0.7517], ["N", 0.8439, 0.8258, 0.9024], ["Lu", 0.6037, 0.745, 0.8699], ["O", 0.9998, 0.2292, 0.8089], ["Lu", 0.0661, 0.8779, 0.8805], ["Lu", 0.4687, 0.622, 0.6579], ["O", 0.9719, 0.4868, 0.6314], ["N", 0.1644, 0.8339, 0.6306], ["O", 0.9542, 0.3055, 0.6833], ["Lu", 0.64, 0.7938, 0.7777], ["Zr", 0.1257, 0.2753, 0.7747], ["Lu", 0.3591, 0.8192, 0.7657], ["O", 0.6528, 0.9807, 0.8902], ["N", 0.0995, 0.3038, 0.7327], ["N", 0.0146, 0.0346, 0.6315], ["O", 0.0686, 0.0829, 0.8622], ["Lu", 0.5046, 0.3, 0.9162], ["O", 0.7828, 0.9118, 0.844], ["Lu", 0.032, 0.2233, 0.6486], ["N", 0.5844, 0.2985, 0.8696], ["Zr", 0.0037, 0.6675, 0.6514], ["Lu", 0.6378, 0.8252, 0.7123], ["O", 0.5531, 0.8779, 0.7466], ["O", 0.3845, 0.2852, 0.7387], ["N", 0.8584, 0.8397, 0.7895], ["Lu", 0.9713, 0.4222, 0.8188], ["N", 0.1788, 0.6662, 0.7368], ["O", 0.9941, 0.6453, 0.8905], ["N", 0.486, 0.4786, 0.6304], ["Lu", 0.7929, 0.3434, 0.6648], ["O", 0.5093, 0.5342, 0.9607], ["O", 0.4813, 0.9699, 0.9634], ["Zr", 0.3494, 0.1185, 0.7729], ["N", 0.1896, 0.5156, 0.9137], ["O", 0.6715, 0.8434, 0.9593], ["N", 0.0838, 0.1396, 0.6865], ["Lu", 0.6452, 0.9998, 0.9373], ["O", 0.3402, 0.6596, 0.629], ["Lu", 0.8681, 0.0148, 0.8849], ["O", 0.6407, 0.137, 0.6823], ["O", 0.9774, 0.7505, 0.7385], ["Zr", 0.1979, 0.8256, 0.8246], ["O", 0.813, 0.1691, 0.9583], ["Zr", 0.3521, 0.4986, 0.9303], ["Zr", 0.6563, 0.0052, 0.6545], ["Lu", 0.4768, 0.1446, 0.7081], ["O", 0.66, 0.3254, 0.629], ["N", 0.3308, 0.959, 0.7967], ["O", 0.9017, 0.3773, 0.7745], ["O", 0.3428, 0.1616, 0.627], ["Zr", 0.4972, 0.326, 0.6489], ["O", 0.9654, 0.4832, 0.9618], ["Lu", 0.0163, 0.348, 0.9378], ["O", 0.0181, 0.1942, 0.9089], ["O", 0.0135, 0.8276, 0.8344], ["N", 0.1845, 0.3441, 0.9592], ["N", 0.1389, 0.631, 0.8045], ["Lu", 0.5027, 0.4669, 0.766], ["O", 0.191, 0.0108, 0.9131], ["Lu", 0.1349, 0.501, 0.704], ["O", 0.4499, 0.7469, 0.7963], ["Zr", 0.9761, 0.9183, 0.7566], ["O", 0.1194, 0.453, 0.8521], ["O", 0.3066, 0.44, 0.7826], ["O", 0.7938, 0.9858, 0.6813], ["Zr", 0.691, 0.328, 0.7768], ["O", 0.6753, 0.6866, 0.6836], ["Lu", 0.9753, 0.6478, 0.9385], ["O", 0.1661, 0.6786, 0.6787], ["Lu", 0.502, 0.0473, 0.873], ["O", 0.8966, 0.5395, 0.6877], ["Lu", 0.1853, 0.0268, 0.6578], ["N", 0.328, 0.3317, 0.9082], ["O", 0.8479, 0.6821, 0.6299], ["Lu", 0.7428, 0.5686, 0.7093], ["N", 0.3436, 0.1638, 0.9582], ["Zr", 0.8005, 0.6689, 0.8199], ["O", 0.5065, 0.9875, 0.6276], ["O", 0.6215, 0.3729, 0.6869], ["Lu", 0.3338, 0.8255, 0.6524], ["Lu", 0.2022, 0.6372, 0.8787], ["O", 0.5093, 0.8287, 0.6771], ["O", 0.6005, 0.5972, 0.803], ["Lu", 0.1853, 0.3117, 0.8735], ["Zr", 0.1574, 0.8094, 0.7114], ["O", 0.3547, 0.2111, 0.6811], ["Zr", 0.1617, 0.1576, 0.9368], ["N", 0.5027, 0.2992, 0.7956], ["N", 0.2752, 0.877, 0.8652], ["Zr", 0.3169, 0.9821, 0.9416], ["N", 0.135, 0.093, 0.778], ["O", 0.5311, 0.6684, 0.9115], ["N", 0.6779, 0.5935, 0.8565], ["O", 0.4954, 0.0882, 0.9146], ["N", 0.7034, 0.5015, 0.9188], ["Lu", 0.3208, 0.5677, 0.82], ["Lu", 0.0052, 0.5966, 0.7652], ["Zr", 0.2652, 0.2995, 0.7066], ["O", 0.316, 0.9578, 0.6845], ["O", 0.6731, 0.8417, 0.6303], ["O", 0.8389, 0.6874, 0.9632], ["Zr", 0.7057, 0.6977, 0.9332], ["Lu", 0.843, 0.8453, 0.6554], ["N", 0.1616, 0.8052, 0.959], ["Zr", 0.5287, 0.3925, 0.8359], ["N", 0.8023, 0.4841, 0.8168]]}, "definitions": "The barrier for holes is the channel's valence edge less the insulator's, and that for electrons is the insulator's conduction edge less the channel's. By our own rule, the glass's valence edge passes over one filled level for every 20 anions, which in oxides usually puts it 0.2 to 0.7 eV under the highest, and with nitrogen can put it further. Its conduction edge passes over up to as many empty levels that are spread over fewer than ten atoms.", "run_times": ["r²SCAN and HSE06 on the channel's crystal (4 atoms): 11 s on 16 vCPUs (Intel Xeon).", "melt, quench and vibrations of the glass with PET-MAD, 6 runs (99 atoms): 1,496 to 2,060 s each on 4 vCPUs (AMD EPYC).", "r²SCAN relaxation of the glass in the DFT code, 6 runs (99 atoms): 400 to 1,873 s each on 16 vCPUs (Intel Xeon).", "levels of the glass in the DFT code, once with HSE06 and twice with dielectric-dependent PBE0, 6 runs (99 atoms): 741 to 2,128 s each on 16 vCPUs (Intel Xeon).", "melt and quench of the insulator on the channel with PET-MAD, 10 runs (287 atoms): 1,077 to 1,983 s each on 16 vCPUs (AMD EPYC).", "r²SCAN relaxation of the stack in the DFT code, 10 runs (377 atoms): 534 to 1,652 s each on 16 vCPUs (Intel Xeon)."]}